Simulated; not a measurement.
{"material": "amorphous SiO₂/largely crystalline HfO₂ with an oxide layer of 75% Ge and 25% Be", "family": "dipole layers between amorphous silica and largely crystalline hafnia", "design": {"dopant": "Ge", "codopant": "Be", "share": 25}, "added_cations_1e14_per_cm2": {"Be": 1.81, "Ge": 5.44}, "method": "Learned potentials made this structure. NEP89 quenched the two films, and PET-MAD relaxed them, and then, with every mass set to 25 u, melted the middle of the stack at 5000 K, held it at 3200 K for 4.5 ps, cooled it to 1400 K in 9 ps and then to 100 K, and relaxed it. r²SCAN at 500 eV (PAW, Γ point, dipole correction) then relaxed it for up to 12 steps, towards 0.12 eV/Å. Atoms tagged 0 stayed where the potentials put them, and those tagged 2 moved as one body. The undoped stacks' and crystalline oxides' values were calculated beforehand in the DFT code, with the same PAW files. A threshold shift is the vacuum step of a blank, which is the same stack with a layer of HfO₂, less this stack's.", "check_against_measurements": "This method missed its check: for six elements, differences between mean shifts were 0.32 V off, where 0.25 was allowed and predicting no change gives 0.44. That supports a large change's direction, and not its size. The other quantities are unchecked. No measured shift was compared for Be. No measured shift was compared for Ge.", "limits": "There is no silicon channel, gate metal or fixed charge, and the layer was put at the interface by hand. The potentials have no explicit long-range electrostatics. PET-MAD's energies favour large dipoles more than r²SCAN's do, so it probably exaggerates differences between layers. The slab's free faces can set its gap. The melt's height is fixed by an assumed volume for each oxide, which the added thickness mostly repeats.", "note": "This is one small glass. Its step scatters from glass to glass by 0.6 to 1.2 V, depending on the layer, so only the mean of many is a prediction. A state's shares are as the DFT code divides it among the atoms, and another division would give other shares.", "zero_of_the_shifts": "The blank only adds HfO₂ to HfO₂, which should shift nothing, yet its vacuum step lies 0.26 ± 0.05 V from that of the stack with no layer, for an unknown cause. So the zero of these shifts is unsure by about that much, and those from the blank were mostly more negative than the measured ones. This layer's mean shift is negative from the blank and positive from the stack with no layer, so the calculation doesn't show which way it moves a threshold.", "threshold_shift_of_all_cells_V": {"mean": -0.013, "standard_error": 0.083, "cells": 125, "mean_from_the_stack_with_no_layer": 0.26}, "r2SCAN": {"vacuum_step_hafnia_less_silica_eV": -1.508, "slab_gap_eV": 3.933, "highest_filled_state_shares": {"O": 0.93, "Si": 0.05, "Hf": 0.0, "Ge": 0.0, "Be": 0.02}, "lowest_empty_state_shares": {"O": 0.56, "Si": 0.01, "Hf": 0.2, "Ge": 0.21, "Be": 0.01}, "threshold_shift_V": -0.118, "largest_force_left_eV_per_angstrom": 0.061, "dopants": {"Be": {"effective_coordination_number": 2.85, "oxygen_bond_angstrom": 1.544, "share_of_its_oxygens_on_Si": 0.5, "share_of_its_oxygens_on_Hf": 0.17}, "Ge": {"effective_coordination_number": 4.14, "oxygen_bond_angstrom": 1.778, "share_of_its_oxygens_on_Si": 0.23, "share_of_its_oxygens_on_Hf": 0.59}}, "Si_O_Si_bridges": 41, "oxygens_on_one_Si": 14, "O_O_bonds": 0}, "structure_from_the_learned_potentials": {"cell_angstrom": [10.5, 10.5, 29.0], "elements": "O Si O O O O O O O O O O O Si Si Si O O Si Si O O O O Si Si O Si Si O Si O Si O O O O Si O Si Si O O O Si O O O O O Si O O O O O O O Si O Si O Si O O Si Si Si Si O O O O Hf O O O Hf O O O Hf O O Hf O O Hf Hf O O Hf O O O O Hf O O O O Hf Hf O Hf O Hf Hf O Hf O O O Hf O O Hf O O Hf O O O Hf Hf O Hf O O O O Hf Hf O O Hf O O O O O Hf O O Ge O O Ge Be O O O Be O O O O O O Ge O Ge O O Ge Ge", "tags": "1001100011101111001100100000111001101100011111010110100111100001110011001211212221112211222111111221212222212112122211212211211122122112211122211111111111111111111111", "positions_angstrom": [[6.198, 8.995, 13.019], [8.002, 7.991, 6.21], [7.133, 3.147, 7.581], [7.911, 6.601, 9.687], [0.494, 0.258, 9.424], [8.863, 3.274, 5.674], [6.727, 7.056, 5.824], [1.797, 2.548, 8.66], [9.425, 8.755, 10.13], [4.086, 3.356, 11.666], [5.161, 5.117, 13.131], [3.029, 1.208, 6.746], [10.464, 0.25, 12.001], [6.853, 8.356, 14.356], [1.215, 5.408, 12.283], [3.487, 9.469, 15.175], [7.755, 9.486, 5.549], [6.931, 1.698, 5.324], [4.714, 4.846, 11.513], [5.07, 10.019, 12.496], [6.109, 5.636, 7.956], [7.339, 0.576, 7.685], [1.247, 6.115, 10.802], [2.779, 5.827, 8.562], [5.842, 5.8, 6.369], [6.678, 1.872, 8.452], [9.803, 2.257, 8.129], [6.895, 0.259, 6.126], [4.296, 8.792, 9.624], [10.289, 5.805, 12.884], [0.15, 9.687, 10.619], [10.271, 7.116, 8.342], [10.006, 3.238, 6.811], [9.936, 2.612, 13.347], [5.944, 3.026, 14.706], [5.298, 10.439, 6.128], [5.945, 5.125, 10.498], [6.439, 4.099, 13.595], [10.113, 4.796, 7.257], [2.876, 5.554, 6.962], [8.895, 7.682, 9.0], [6.903, 2.035, 10.005], [1.484, 3.812, 12.112], [5.644, 1.0, 12.212], [6.841, 1.868, 11.6], [2.393, 5.815, 13.342], [8.03, 8.326, 7.795], [3.711, 5.998, 11.066], [1.516, 6.285, 6.377], [4.498, 9.534, 11.06], [9.737, 1.744, 12.051], [4.183, 9.732, 8.294], [6.822, 3.353, 12.237], [0.881, 2.665, 6.162], [4.234, 6.1, 6.239], [8.226, 1.184, 11.978], [4.108, 10.086, 13.813], [2.883, 8.035, 9.648], [2.589, 6.504, 10.002], [3.01, 3.944, 6.769], [10.464, 6.344, 6.918], [6.355, 4.455, 5.554], [4.367, 0.51, 7.332], [2.246, 7.662, 17.957], [10.272, 2.437, 10.663], [6.335, 6.29, 9.416], [2.219, 2.569, 7.08], [7.271, 3.165, 5.968], [0.392, 1.881, 9.265], [5.495, 7.682, 9.5], [9.401, 7.14, 5.912], [5.075, 1.674, 8.234], [0.296, 7.126, 15.577], [9.287, 10.177, 23.248], [2.539, 4.342, 18.765], [3.051, 7.942, 14.913], [5.786, 8.714, 21.854], [9.297, 6.528, 19.545], [2.287, 0.937, 21.668], [2.288, 3.462, 21.856], [7.537, 0.971, 23.623], [9.146, 6.261, 14.396], [2.499, 1.085, 12.149], [10.289, 10.183, 16.96], [7.536, 7.595, 22.144], [4.035, 6.222, 23.615], [5.15, 4.531, 18.812], [3.922, 3.877, 17.461], [2.287, 10.179, 23.249], [4.038, 9.03, 23.675], [9.285, 0.931, 21.665], [6.096, 1.215, 19.213], [7.553, 2.29, 20.013], [7.957, 4.988, 19.428], [5.979, 7.112, 17.764], [7.508, 7.473, 20.026], [6.018, 6.053, 19.593], [4.037, 0.971, 23.619], [2.287, 8.712, 21.857], [5.808, 7.119, 14.874], [5.788, 6.188, 21.662], [0.414, 8.315, 17.248], [4.037, 2.346, 22.148], [9.287, 3.457, 21.859], [5.787, 4.931, 23.244], [7.534, 3.781, 23.674], [4.035, 7.598, 22.146], [1.92, 6.084, 19.498], [7.536, 9.029, 23.671], [3.772, 6.17, 14.648], [4.207, 2.002, 19.839], [0.538, 3.778, 23.674], [8.062, 6.848, 16.259], [5.788, 10.18, 23.248], [9.288, 8.708, 21.856], [0.534, 6.219, 23.624], [9.336, 3.385, 19.607], [2.678, 2.097, 17.261], [9.29, 6.181, 21.663], [2.331, 1.544, 19.363], [2.281, 6.186, 21.665], [4.037, 3.781, 23.674], [0.146, 4.906, 19.928], [7.323, 8.846, 17.58], [0.536, 7.592, 22.149], [8.274, 7.876, 13.781], [3.906, 8.792, 18.43], [5.754, 9.714, 18.865], [0.537, 9.028, 23.675], [7.536, 6.222, 23.615], [2.814, 2.649, 14.446], [2.286, 4.93, 23.247], [7.536, 2.344, 22.149], [0.541, 7.517, 20.054], [7.82, 0.334, 17.964], [0.537, 2.343, 22.148], [5.787, 3.464, 21.854], [9.165, 8.158, 18.181], [7.295, 4.415, 16.802], [0.577, 2.217, 20.042], [5.789, 0.938, 21.667], [9.287, 4.929, 23.248], [0.535, 0.969, 23.619], [8.189, 1.826, 15.727], [2.718, 2.701, 12.621], [10.189, 4.51, 15.382], [9.555, 2.54, 17.903], [9.234, 1.094, 17.0], [1.568, 10.427, 12.14], [2.153, 10.391, 15.429], [0.296, 1.929, 15.712], [7.596, 5.025, 14.152], [10.123, 2.993, 14.788], [0.317, 6.095, 17.858], [4.294, 9.432, 16.574], [5.642, 2.235, 17.418], [1.43, 9.104, 11.381], [2.508, 5.146, 16.117], [2.638, 10.174, 18.983], [1.992, 1.62, 15.657], [4.897, 5.16, 16.112], [0.806, 5.497, 16.271], [7.037, 9.297, 15.681], [4.068, 7.182, 19.856], [6.528, 5.995, 16.32], [6.837, 2.838, 16.219]]}, "structure_after_r2SCAN": {"cell_angstrom": [10.5, 10.5, 29.0], "elements": "O Si O O O O O O O O O O O Si Si Si O O Si Si O O O O Si Si O Si Si O Si O Si O O O O Si O Si Si O O O Si O O O O O Si O O O O O O O Si O Si O Si O O Si Si Si Si O O O O Hf O O O Hf O O O Hf O O Hf O O Hf Hf O O Hf O O O O Hf O O O O Hf Hf O Hf O Hf Hf O Hf O O O Hf O O Hf O O Hf O O O Hf Hf O Hf O O O O Hf Hf O O Hf O O O O O Hf O O Ge O O Ge Be O O O Be O O O O O O Ge O Ge O O Ge Ge", "tags": "1001100011101111001100100000111001101100011111010110100111100001110011001211212221112211222111111221212222212112122211212211211122122112211122211111111111111111111111", "positions_angstrom": [[6.316, 9.265, 12.972], [8.002, 7.991, 6.21], [7.133, 3.147, 7.581], [7.924, 6.6, 9.69], [0.476, 0.267, 9.42], [8.863, 3.274, 5.674], [6.727, 7.056, 5.824], [1.797, 2.548, 8.66], [9.412, 8.768, 10.126], [4.127, 3.416, 11.576], [5.182, 5.214, 13.059], [3.029, 1.208, 6.746], [10.448, 0.28, 11.992], [7.008, 8.588, 14.265], [1.239, 5.506, 12.222], [3.617, 9.636, 15.058], [7.755, 9.486, 5.549], [6.931, 1.698, 5.324], [4.72, 4.907, 11.457], [5.133, 10.183, 12.403], [6.109, 5.636, 7.956], [7.339, 0.576, 7.685], [1.247, 6.2, 10.738], [2.779, 5.827, 8.562], [5.842, 5.8, 6.369], [6.678, 1.872, 8.452], [9.803, 2.257, 8.129], [6.895, 0.259, 6.126], [4.328, 8.814, 9.613], [10.29, 5.872, 12.768], [0.132, 9.706, 10.625], [10.271, 7.116, 8.342], [10.006, 3.238, 6.811], [10.049, 2.707, 13.296], [6.065, 3.201, 14.648], [5.298, 10.439, 6.128], [5.947, 5.161, 10.456], [6.512, 4.266, 13.515], [10.113, 4.796, 7.257], [2.876, 5.554, 6.962], [8.895, 7.682, 9.0], [6.988, 2.09, 9.979], [1.551, 3.926, 12.039], [5.639, 1.177, 12.11], [6.897, 1.999, 11.572], [2.386, 5.976, 13.292], [8.03, 8.326, 7.795], [3.719, 6.068, 11.044], [1.516, 6.285, 6.377], [4.566, 9.597, 11.013], [9.776, 1.802, 12.046], [4.183, 9.732, 8.294], [6.895, 3.496, 12.173], [0.881, 2.665, 6.162], [4.234, 6.1, 6.239], [8.243, 1.297, 12.034], [4.118, 10.26, 13.662], [2.905, 8.082, 9.638], [2.601, 6.556, 9.97], [3.01, 3.944, 6.769], [10.464, 6.344, 6.918], [6.355, 4.455, 5.554], [4.367, 0.51, 7.332], [2.531, 7.903, 17.722], [10.297, 2.466, 10.646], [6.353, 6.315, 9.392], [2.219, 2.569, 7.08], [7.271, 3.165, 5.968], [0.396, 1.887, 9.256], [5.524, 7.708, 9.485], [9.401, 7.14, 5.912], [5.075, 1.674, 8.234], [0.452, 7.345, 15.354], [9.589, 10.514, 23.03], [2.816, 4.626, 18.605], [3.162, 8.114, 14.815], [6.089, 9.05, 21.637], [9.604, 6.84, 19.317], [2.589, 1.273, 21.45], [2.59, 3.799, 21.638], [7.84, 1.308, 23.406], [9.226, 6.461, 14.28], [2.46, 1.182, 12.017], [10.526, 10.451, 16.812], [7.838, 7.932, 21.926], [4.338, 6.558, 23.398], [5.414, 4.79, 18.695], [4.196, 4.076, 17.365], [2.59, 10.516, 23.031], [4.34, 9.366, 23.458], [9.587, 1.268, 21.447], [6.378, 1.455, 19.096], [7.831, 2.607, 19.823], [8.24, 5.31, 19.252], [6.172, 7.369, 17.602], [7.796, 7.826, 19.768], [6.333, 6.306, 19.398], [4.34, 1.308, 23.401], [2.59, 9.049, 21.639], [5.954, 7.346, 14.743], [6.09, 6.525, 21.445], [0.713, 8.588, 16.984], [4.339, 2.683, 21.931], [9.589, 3.794, 21.642], [6.089, 5.267, 23.027], [7.836, 4.118, 23.456], [4.338, 7.934, 21.928], [2.204, 6.379, 19.287], [7.838, 9.366, 23.453], [3.849, 6.331, 14.523], [4.469, 2.29, 19.646], [0.841, 4.115, 23.456], [8.248, 7.033, 16.129], [6.09, 10.517, 23.03], [9.591, 9.045, 21.638], [0.837, 6.556, 23.406], [9.618, 3.688, 19.412], [2.925, 2.298, 17.13], [9.593, 6.518, 21.446], [2.598, 1.751, 19.229], [2.584, 6.522, 21.448], [4.34, 4.117, 23.456], [0.435, 5.221, 19.721], [7.586, 9.066, 17.499], [0.839, 7.928, 21.932], [8.397, 8.08, 13.625], [4.181, 9.03, 18.247], [5.986, 9.974, 18.711], [0.84, 9.365, 23.458], [7.839, 6.559, 23.398], [2.981, 2.738, 14.305], [2.589, 5.266, 23.03], [7.838, 2.681, 21.932], [0.835, 7.835, 19.838], [8.078, 0.569, 17.858], [0.84, 2.68, 21.93], [6.089, 3.8, 21.636], [9.475, 8.416, 17.928], [7.441, 4.654, 16.672], [0.856, 2.527, 19.831], [6.092, 1.274, 21.449], [9.589, 5.265, 23.03], [0.837, 1.306, 23.402], [8.387, 2.054, 15.595], [2.755, 2.774, 12.513], [10.311, 4.709, 15.261], [9.733, 2.811, 17.73], [9.454, 1.336, 16.862], [1.573, 10.491, 12.088], [2.282, 10.532, 15.409], [0.506, 2.172, 15.624], [7.633, 5.251, 14.042], [10.282, 3.19, 14.695], [0.574, 6.386, 17.654], [4.526, 9.654, 16.378], [5.881, 2.447, 17.323], [1.427, 9.141, 11.374], [2.647, 5.307, 15.942], [2.895, 10.392, 18.817], [2.18, 1.791, 15.575], [5.035, 5.407, 16.002], [0.963, 5.723, 16.066], [7.264, 9.492, 15.599], [4.34, 7.481, 19.687], [6.675, 6.235, 16.148], [7.045, 3.058, 16.111]]}, "run_times": ["melt and quench of 2 cells with the learned potential PET-MAD, 64 runs (166 atoms): 2,776 to 7,722 s each on 4 vCPUs (AMD EPYC, Intel Xeon).", "r²SCAN relaxation, 128 runs (166 atoms): 108 to 814 s each on 16 vCPUs (AMD EPYC, Intel Xeon).", "HSE06 single point, 4 runs (166 atoms): 473 to 689 s each on 16 vCPUs (AMD EPYC)."]}